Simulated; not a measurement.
{"formula": "MgV4O10", "space_group": "P-1", "property": "surface energy and band edges", "of": {"face": "(0 0 1)", "termination": "half a plane of Mg, with O at 0.33 Å beneath it as cut"}, "method": {"name": "r²SCAN+U (U = 1 eV on V) on a slab", "program": "dft", "known_error": "Magnets with a gap are untested, and on ten faces of other crystals ionisation energies were on average 0.8 eV too low in r²SCAN and 0.4 eV off in HSE06, and up to 1.7 and 1.1 too low. No slab in those tests had a U."}, "notes": ["The slab was started in the crystal's magnetic order, and no other was tried at the face.", "The band edges are the crystal's own, and leave out the face's states in the gap.", "The moments are sizes, for each element's outermost atoms, however deep those lie. Each is within a sphere whose radius is about 0.4 of its atom's shortest bond, so a change in that bond at the face changes the value by that alone.", "The cut leaves half of one plane on each side, and a face that ends in a whole plane can have very different values.", "The cut breaks 11.7 Mg–O (2.03 to 2.13 Å) and 7.8 V–O (2.10 Å) bonds per nm², for the two new faces together.", "In the slab's middle, the orbitals that have a U started from the crystal's own filling. Near its faces they went on from a thinner slab's, which had started from that too. The free atoms were slightly shaken. The outer ions' other fillings weren't searched, and one may lie lower.", "The slab is bare and stoichiometric. A learned potential (PET-OMat) chose its cut and starting positions, from which r²SCAN+U relaxed it, with its middle held. A reconstruction may have been missed.", "The remaining notes are on the crystal's structure and ground state.", "r²SCAN+U can choose the wrong magnetic order, or give one to a crystal that really has none.", "A U can give moments to a compound with one d electron that really has none, as it does the metal SrVO₃, and VO₂, whose ions really pair."], "caution": "Some of these results are doubtful; see the notes after them.", "values": {"surface_energy_J_per_m2": 0.83, "ionisation_energy_eV": 5.97, "electron_affinity_eV": 4.82, "gap_at_face_eV": 0.64, "filled_surface_states_above_valence_top_eV": 0.5, "tensile_surface_stress_averaged_over_directions_N_per_m": -1.6, "outer_atoms_move_out_from_slab_middle_A": {"Mg": -0.59}, "moment_within_spheres_of_topmost_atoms_μB": {"V": 0.66}, "their_moment_within_spheres_in_the_crystal_μB": {"V": 0.74}}, "structure": {"cell": {"a": 4.946, "b": 5.268, "c": 7.766, "alpha": 101.8, "beta": 108.23, "gamma": 99.89}, "sites": [["Mg", "1a", 0, 0, 0], ["V", "2i", 0.1553, 0.5965, 0.2072], ["V", "2i", 0.3328, 0.7756, 0.6814], ["O", "2i", 0.057, 0.7481, 0.7789], ["O", "2i", 0.1462, 0.354, 0.9536], ["O", "2i", 0.1866, 0.7742, 0.4499], ["O", "2i", 0.388, 0.9419, 0.1872], ["O", "2i", 0.4772, 0.5123, 0.6943]], "relaxed_in": "r²SCAN+U (U = 1 eV on V)", "starting_structure": "a calculated one from the Materials Project", "slab": {"atoms": 90, "thickness_A": 21.3, "surface_cell": {"a": 6.58, "b": 7.82, "gamma": 86.3}}}, "ground_state": {"method": "r²SCAN+U", "program": "dft", "energy_above_hull_meV_per_atom": 20, "magnetic_order": "ferromagnetic", "kind_of_order_is_decided_in_this_method": false}, "notes_on_the_results": {"notes": ["Relaxing moves O atoms by up to 1.2 Å, so the values are of a face that has rearranged, and may no longer end as it was cut.", "A calculation of the band edges in HSE06 failed.", "Another cut of this face gives 0.98 J/m².", "The remaining notes are on the crystal's structure and ground state.", "The magnetic order is undecided, since the lowest states are too close to rank with confidence.", "The gap depends on the order: in r²SCAN+U and on the same k-points, another state, with opposed spins and no net moment, has a gap that is 0.22 eV wider."]}, "run_times": {"this_property": ["The learned potential PET-OMat, first guess at the structure, which DFT may not use (15 atoms): 8 s on 4 vCPUs (Intel Xeon).", "The learned potential PET-OMat, screening and relaxations of candidate slabs, 4 runs: from 1.9 min (at most 96 atoms, 1 face) to 11 min (at most 96 atoms, 17 faces) on 16 vCPUs (AMD EPYC), summing to 18 min.", "r²SCAN+U relaxation in a fixed cell, 16 runs (spin-polarised): from 30 s (15 atoms, 72 k-points, 7 steps) to 7.9 min (75 atoms, 15 k-points, cell with vacuum, 8 steps) on 16 vCPUs (AMD EPYC), summing to 43 min.", "r²SCAN+U single point, 21 runs (spin-polarised): from 11 s (15 atoms, 90 k-points) to 4.7 min (90 atoms, 20 k-points, cell with vacuum) on 16 vCPUs (AMD EPYC), summing to 26 min.", "r²SCAN+U single point with band energies, 4 runs (spin-polarised, cell with vacuum): from 4.0 min (45 atoms, 36 k-points, bands at 38 k-points) to 10 min (90 atoms, 20 k-points, bands at 20 k-points) on 16 vCPUs (AMD EPYC), summing to 26 min.", "r²SCAN+U single point with band energies (15 atoms, 48 k-points, bands at 1 k-point, spin-polarised): 30 s on 4 vCPUs (AMD EPYC).", "HSE06 single point with band energies (15 atoms, 48 k-points, bands at 4 k-points, spin-polarised): 68 s on 16 vCPUs (Intel Xeon).", "HSE06 single point, 3 runs (spin-polarised, cell with vacuum): from 53 min (30 atoms, 16 k-points) to 2.5 h (45 atoms, 12 k-points) on 16 vCPUs (AMD EPYC), summing to 4.8 h.", "HSE06 single point, unfinished (60 atoms, 9 k-points, spin-polarised, cell with vacuum): 6.3 h on 16 vCPUs (AMD EPYC).", "Together these used 207 vCPU-hours.", "These runs were for 5 cuts of its faces together."]}}